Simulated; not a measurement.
{"series": "Guests in WC, on the C site", "what_changes": "the guest", "about": "These values are gathered from the members' own records, and the series may have further members that aren't given here. A pair of members is compared in the methods that have both. The methods disagree on it if two put it in opposite orders, each by more than any stated margin, and it's otherwise too close to tell if one is within that margin. Signs are counted likewise. A percentage is null where the mean size is within the margin. Agreement between methods doesn't show that they're right.", "quantities": [{"quantity": "the solution energy from the guest's element, with the replaced atom going to its own pure element, in eV", "methods_and_checks": ["Calculated in the DFT code at 0 K, at r²SCAN's structures, which began from a learned potential's search. The other methods are single points. These solution energies haven't been checked against measurements."], "members": [{"member": "Be", "r²SCAN": 3.86, "PBEsol": 3.67, "RPBE": 3.5, "optB86b-vdW": 3.6}, {"member": "Si", "r²SCAN": 3.66, "PBEsol": 3.45, "RPBE": 3.41, "optB86b-vdW": 3.51}, {"member": "Mn", "r²SCAN": 5.68, "PBEsol": 5.27, "RPBE": 5.18, "optB86b-vdW": 5.2}, {"member": "Fe", "r²SCAN": 6.8, "PBEsol": 6.42, "RPBE": 6.3, "optB86b-vdW": 6.3}, {"member": "Co", "r²SCAN": 6.06, "PBEsol": 5.71, "RPBE": 5.62, "optB86b-vdW": 5.62}, {"member": "Ni", "r²SCAN": 5.68, "PBEsol": 5.5, "RPBE": 5.42, "optB86b-vdW": 5.41}, {"member": "Cu", "r²SCAN": 6.56, "PBEsol": 6.39, "RPBE": 6.33, "optB86b-vdW": 6.33}, {"member": "Zn", "r²SCAN": 6.94, "PBEsol": 6.72, "RPBE": 6.76, "optB86b-vdW": 6.68}, {"member": "Ga", "r²SCAN": 6.01, "PBEsol": 5.81, "RPBE": 5.89, "optB86b-vdW": 5.82}, {"member": "Ge", "r²SCAN": 4.84, "PBEsol": 4.61, "RPBE": 4.72, "optB86b-vdW": 4.66}, {"member": "Ru", "r²SCAN": 7.83, "PBEsol": 7.92, "RPBE": 7.56, "optB86b-vdW": 7.79}, {"member": "Rh", "r²SCAN": 7.53, "PBEsol": 7.57, "RPBE": 7.26, "optB86b-vdW": 7.41}, {"member": "Pd", "r²SCAN": 8.02, "PBEsol": 7.93, "RPBE": 7.77, "optB86b-vdW": 7.82}, {"member": "Ag", "r²SCAN": 10.31, "PBEsol": 10.02, "RPBE": 9.99, "optB86b-vdW": 9.95}, {"member": "Cd", "r²SCAN": 11.38, "PBEsol": 11.01, "RPBE": 11.07, "optB86b-vdW": 10.94}, {"member": "In", "r²SCAN": 11.09, "PBEsol": 10.76, "RPBE": 10.83, "optB86b-vdW": 10.71}, {"member": "Sn", "r²SCAN": 9.97, "PBEsol": 9.67, "RPBE": 9.65, "optB86b-vdW": 9.63}, {"member": "Sb", "r²SCAN": 8.96, "PBEsol": 8.65, "RPBE": 8.65, "optB86b-vdW": 8.68}, {"member": "Os", "r²SCAN": 8.62, "PBEsol": 8.75, "RPBE": 8.32, "optB86b-vdW": 8.57}, {"member": "Ir", "r²SCAN": 8.09, "PBEsol": 8.18, "RPBE": 7.76, "optB86b-vdW": 7.98}, {"member": "Pt", "r²SCAN": 8.21, "PBEsol": 8.24, "RPBE": 7.93, "optB86b-vdW": 8.08}, {"member": "Au", "r²SCAN": 9.97, "PBEsol": 9.76, "RPBE": 9.61, "optB86b-vdW": 9.67}, {"member": "Bi", "r²SCAN": 11.84, "PBEsol": 11.45, "RPBE": 11.49, "optB86b-vdW": 11.44}], "agreement": {"margin": 0.05, "PBEsol against r²SCAN": {"on_each_member's_sign": {"agree": 23, "disagree": 0}, "on_each_pair's_order": {"agree": 247, "disagree": 1, "too_close_to_tell": 5}, "mean_difference": -0.193, "mean_absolute_difference_as_percent_of_the_mean_size": 2.9, "mean_absolute_difference_in_changes_between_members_as_percent_of_their_mean_size": 7.0}, "RPBE against r²SCAN": {"on_each_member's_sign": {"agree": 23, "disagree": 0}, "on_each_pair's_order": {"agree": 248, "disagree": 0, "too_close_to_tell": 5}, "mean_difference": -0.3, "mean_absolute_difference_as_percent_of_the_mean_size": 3.9, "mean_absolute_difference_in_changes_between_members_as_percent_of_their_mean_size": 4.0}, "optB86b-vdW against r²SCAN": {"on_each_member's_sign": {"agree": 23, "disagree": 0}, "on_each_pair's_order": {"agree": 248, "disagree": 0, "too_close_to_tell": 5}, "mean_difference": -0.266, "mean_absolute_difference_as_percent_of_the_mean_size": 3.4, "mean_absolute_difference_in_changes_between_members_as_percent_of_their_mean_size": 5.9}}}, {"quantity": "the migration barrier of the guest and a vacancy as a pair, along the easiest direction, in eV", "methods_and_checks": ["Calculated in the DFT code at 0 K, at r²SCAN's structures, which began from a learned potential's search. The other methods are single points. In compounds, activation energies were on average 51% off the measured ones, and 9 of 10 were too high. That misses our mark for the values."], "members": [{"member": "Be", "r²SCAN": 3.25, "PBEsol": 2.99, "RPBE": 2.92, "optB86b-vdW": 3.03}, {"member": "Si", "r²SCAN": 3.69, "PBEsol": 3.31, "RPBE": 3.29, "optB86b-vdW": 3.36}, {"member": "Mn", "r²SCAN": 3.58, "PBEsol": 3.23, "RPBE": 3.17, "optB86b-vdW": 3.24}, {"member": "Fe", "note": "A host atom's hop limits the path, and atoms can take wrong sites well under its top. Cycles with two host atoms on wrong sites weren't tried, so the barrier is an upper bound. Its own record lists a doubt.", "r²SCAN": 3.56, "PBEsol": 3.26, "RPBE": 3.19, "optB86b-vdW": 3.29}, {"member": "Co", "r²SCAN": 3.58, "PBEsol": 3.11, "RPBE": 3.1, "optB86b-vdW": 3.1}, {"member": "Ni", "r²SCAN": 2.78, "PBEsol": 2.31, "RPBE": 2.34, "optB86b-vdW": 2.32}, {"member": "Cu", "r²SCAN": 2.83, "PBEsol": 2.52, "RPBE": 2.5, "optB86b-vdW": 2.56}, {"member": "Zn", "r²SCAN": 3.13, "PBEsol": 2.81, "RPBE": 2.78, "optB86b-vdW": 2.86}, {"member": "Ga", "r²SCAN": 3.51, "PBEsol": 3.17, "RPBE": 3.14, "optB86b-vdW": 3.22}, {"member": "Ge", "r²SCAN": 3.89, "PBEsol": 3.55, "RPBE": 3.49, "optB86b-vdW": 3.56}, {"member": "Ru", "note": "A host atom's hop limits the path, and atoms can take wrong sites well under its top. Cycles with two host atoms on wrong sites weren't tried, so the barrier is an upper bound. Its own record lists a doubt.", "r²SCAN": 3.87, "PBEsol": 3.54, "RPBE": 3.48, "optB86b-vdW": 3.6}, {"member": "Rh", "note": "A host atom's hop limits the path, and atoms can take wrong sites well under its top. Cycles with two host atoms on wrong sites weren't tried, so the barrier is an upper bound. Its own record lists a doubt.", "r²SCAN": 3.93, "PBEsol": 3.67, "RPBE": 3.57, "optB86b-vdW": 3.68}, {"member": "Pd", "note": "A host atom's hop limits the path, and atoms can take wrong sites well under its top. Cycles with two host atoms on wrong sites weren't tried, so the barrier is an upper bound. Its own record lists a doubt.", "r²SCAN": 3.86, "PBEsol": 3.6, "RPBE": 3.5, "optB86b-vdW": 3.61}, {"member": "Ag", "note": "A host atom's hop limits the path, and atoms can take wrong sites well under its top. Cycles with two host atoms on wrong sites weren't tried, so the barrier is an upper bound. Its own record lists a doubt.", "r²SCAN": 3.78, "PBEsol": 3.47, "RPBE": 3.41, "optB86b-vdW": 3.49}, {"member": "Cd", "note": "A host atom's hop limits the path, and atoms can take wrong sites well under its top. Cycles with two host atoms on wrong sites weren't tried, so the barrier is an upper bound. Its own record lists a doubt.", "r²SCAN": 3.35, "PBEsol": 3.01, "RPBE": 3.0, "optB86b-vdW": 3.06}, {"member": "In", "note": "A host atom's hop limits the path, and atoms can take wrong sites well under its top. Cycles with two host atoms on wrong sites weren't tried, so the barrier is an upper bound. Its own record lists a doubt.", "r²SCAN": 3.4, "PBEsol": 3.19, "RPBE": 3.1, "optB86b-vdW": 3.17}, {"member": "Sn", "note": "A host atom's hop limits the path, and atoms can take wrong sites well under its top. Cycles with two host atoms on wrong sites weren't tried, so the barrier is an upper bound. Its own record lists a doubt.", "r²SCAN": 4.06, "PBEsol": 3.68, "RPBE": 3.69, "optB86b-vdW": 3.71}, {"member": "Sb", "r²SCAN": 4.16, "PBEsol": 3.98, "RPBE": 3.89, "optB86b-vdW": 3.92}, {"member": "Os", "note": "A host atom's hop limits the path, and atoms can take wrong sites well under its top. Cycles with two host atoms on wrong sites weren't tried, so the barrier is an upper bound. Its own record lists a doubt.", "r²SCAN": 4.06, "PBEsol": 3.78, "RPBE": 3.68, "optB86b-vdW": 3.81}, {"member": "Ir", "note": "Its own record lists a doubt.", "r²SCAN": 4.23, "PBEsol": 3.91, "RPBE": 3.82, "optB86b-vdW": 3.95}, {"member": "Pt", "note": "A host atom's hop limits the path, and atoms can take wrong sites well under its top. Cycles with two host atoms on wrong sites weren't tried, so the barrier is an upper bound. Its own record lists a doubt.", "r²SCAN": 4.19, "PBEsol": 3.95, "RPBE": 3.81, "optB86b-vdW": 3.96}, {"member": "Au", "note": "A host atom's hop limits the path, and atoms can take wrong sites well under its top. Cycles with two host atoms on wrong sites weren't tried, so the barrier is an upper bound. Its own record lists a doubt.", "r²SCAN": 4.15, "PBEsol": 3.85, "RPBE": 3.77, "optB86b-vdW": 3.9}, {"member": "Bi", "r²SCAN": 4.34, "PBEsol": 4.12, "RPBE": 4.03, "optB86b-vdW": 4.05}], "agreement": {"margin": 0.05, "PBEsol against r²SCAN": {"on_each_member's_sign": {"agree": 23, "disagree": 0}, "on_each_pair's_order": {"agree": 230, "disagree": 3, "too_close_to_tell": 20}, "mean_difference": -0.312, "mean_absolute_difference_as_percent_of_the_mean_size": 8.4, "mean_absolute_difference_in_changes_between_members_as_percent_of_their_mean_size": 16.1}, "RPBE against r²SCAN": {"on_each_member's_sign": {"agree": 23, "disagree": 0}, "on_each_pair's_order": {"agree": 232, "disagree": 1, "too_close_to_tell": 20}, "mean_difference": -0.37, "mean_absolute_difference_as_percent_of_the_mean_size": 10.0, "mean_absolute_difference_in_changes_between_members_as_percent_of_their_mean_size": 10.1}, "optB86b-vdW against r²SCAN": {"on_each_member's_sign": {"agree": 23, "disagree": 0}, "on_each_pair's_order": {"agree": 229, "disagree": 2, "too_close_to_tell": 22}, "mean_difference": -0.293, "mean_absolute_difference_as_percent_of_the_mean_size": 7.9, "mean_absolute_difference_in_changes_between_members_as_percent_of_their_mean_size": 13.5}}}, {"quantity": "the activation energy at a fixed concentration of vacancies, in eV", "methods_and_checks": ["Calculated in the DFT code at 0 K, at r²SCAN's structures, which began from a learned potential's search. The other methods are single points. In compounds, activation energies were on average 51% off the measured ones, and 9 of 10 were too high. That misses our mark for the values."], "members": [{"member": "Be", "r²SCAN": 2.9, "PBEsol": 2.63, "RPBE": 2.59, "optB86b-vdW": 2.66}, {"member": "Si", "r²SCAN": 3.47, "PBEsol": 3.1, "RPBE": 3.1, "optB86b-vdW": 3.15}, {"member": "Mn", "r²SCAN": 3.33, "PBEsol": 2.9, "RPBE": 2.89, "optB86b-vdW": 2.91}, {"member": "Fe", "note": "A host atom's hop limits the path, and atoms can take wrong sites well under its top. Cycles with two host atoms on wrong sites weren't tried, so the barrier is an upper bound. Its own record lists a doubt.", "r²SCAN": 2.13, "PBEsol": 1.57, "RPBE": 1.64, "optB86b-vdW": 1.68}, {"member": "Co", "r²SCAN": 2.57, "PBEsol": 2.18, "RPBE": 2.2, "optB86b-vdW": 2.22}, {"member": "Ni", "r²SCAN": 2.44, "PBEsol": 2.09, "RPBE": 2.09, "optB86b-vdW": 2.14}, {"member": "Cu", "r²SCAN": 2.54, "PBEsol": 2.17, "RPBE": 2.17, "optB86b-vdW": 2.22}, {"member": "Zn", "r²SCAN": 2.69, "PBEsol": 2.35, "RPBE": 2.35, "optB86b-vdW": 2.4}, {"member": "Ga", "r²SCAN": 3.11, "PBEsol": 2.77, "RPBE": 2.76, "optB86b-vdW": 2.82}, {"member": "Ge", "r²SCAN": 3.66, "PBEsol": 3.32, "RPBE": 3.28, "optB86b-vdW": 3.34}, {"member": "Ru", "note": "A host atom's hop limits the path, and atoms can take wrong sites well under its top. Cycles with two host atoms on wrong sites weren't tried, so the barrier is an upper bound. Its own record lists a doubt.", "r²SCAN": 2.6, "PBEsol": 2.25, "RPBE": 2.24, "optB86b-vdW": 2.25}, {"member": "Rh", "note": "A host atom's hop limits the path, and atoms can take wrong sites well under its top. Cycles with two host atoms on wrong sites weren't tried, so the barrier is an upper bound. Its own record lists a doubt.", "r²SCAN": 2.77, "PBEsol": 2.51, "RPBE": 2.46, "optB86b-vdW": 2.51}, {"member": "Pd", "note": "A host atom's hop limits the path, and atoms can take wrong sites well under its top. Cycles with two host atoms on wrong sites weren't tried, so the barrier is an upper bound. Its own record lists a doubt.", "r²SCAN": 3.13, "PBEsol": 2.84, "RPBE": 2.77, "optB86b-vdW": 2.84}, {"member": "Ag", "note": "A host atom's hop limits the path, and atoms can take wrong sites well under its top. Cycles with two host atoms on wrong sites weren't tried, so the barrier is an upper bound. Its own record lists a doubt.", "r²SCAN": 3.06, "PBEsol": 2.77, "RPBE": 2.71, "optB86b-vdW": 2.74}, {"member": "Cd", "note": "A host atom's hop limits the path, and atoms can take wrong sites well under its top. Cycles with two host atoms on wrong sites weren't tried, so the barrier is an upper bound. Its own record lists a doubt.", "r²SCAN": 2.69, "PBEsol": 2.42, "RPBE": 2.38, "optB86b-vdW": 2.41}, {"member": "In", "note": "A host atom's hop limits the path, and atoms can take wrong sites well under its top. Cycles with two host atoms on wrong sites weren't tried, so the barrier is an upper bound. Its own record lists a doubt.", "r²SCAN": 2.85, "PBEsol": 2.65, "RPBE": 2.58, "optB86b-vdW": 2.63}, {"member": "Sn", "note": "A host atom's hop limits the path, and atoms can take wrong sites well under its top. Cycles with two host atoms on wrong sites weren't tried, so the barrier is an upper bound. Its own record lists a doubt.", "r²SCAN": 3.61, "PBEsol": 3.29, "RPBE": 3.26, "optB86b-vdW": 3.31}, {"member": "Sb", "r²SCAN": 3.9, "PBEsol": 3.76, "RPBE": 3.64, "optB86b-vdW": 3.7}, {"member": "Os", "note": "A host atom's hop limits the path, and atoms can take wrong sites well under its top. Cycles with two host atoms on wrong sites weren't tried, so the barrier is an upper bound. Its own record lists a doubt.", "r²SCAN": 2.6, "PBEsol": 2.26, "RPBE": 2.24, "optB86b-vdW": 2.25}, {"member": "Ir", "note": "Its own record lists a doubt.", "r²SCAN": 2.79, "PBEsol": 2.48, "RPBE": 2.48, "optB86b-vdW": 2.53}, {"member": "Pt", "note": "A host atom's hop limits the path, and atoms can take wrong sites well under its top. Cycles with two host atoms on wrong sites weren't tried, so the barrier is an upper bound. Its own record lists a doubt.", "r²SCAN": 3.07, "PBEsol": 2.8, "RPBE": 2.73, "optB86b-vdW": 2.82}, {"member": "Au", "note": "A host atom's hop limits the path, and atoms can take wrong sites well under its top. Cycles with two host atoms on wrong sites weren't tried, so the barrier is an upper bound. Its own record lists a doubt.", "r²SCAN": 3.3, "PBEsol": 3.01, "RPBE": 2.96, "optB86b-vdW": 3.03}, {"member": "Bi", "r²SCAN": 3.98, "PBEsol": 3.8, "RPBE": 3.67, "optB86b-vdW": 3.72}], "agreement": {"margin": 0.05, "PBEsol against r²SCAN": {"on_each_member's_sign": {"agree": 23, "disagree": 0}, "on_each_pair's_order": {"agree": 238, "disagree": 0, "too_close_to_tell": 15}, "mean_difference": -0.316, "mean_absolute_difference_as_percent_of_the_mean_size": 10.5, "mean_absolute_difference_in_changes_between_members_as_percent_of_their_mean_size": 16.7}, "RPBE against r²SCAN": {"on_each_member's_sign": {"agree": 23, "disagree": 0}, "on_each_pair's_order": {"agree": 238, "disagree": 0, "too_close_to_tell": 15}, "mean_difference": -0.348, "mean_absolute_difference_as_percent_of_the_mean_size": 11.6, "mean_absolute_difference_in_changes_between_members_as_percent_of_their_mean_size": 9.3}, "optB86b-vdW against r²SCAN": {"on_each_member's_sign": {"agree": 23, "disagree": 0}, "on_each_pair's_order": {"agree": 236, "disagree": 0, "too_close_to_tell": 17}, "mean_difference": -0.3, "mean_absolute_difference_as_percent_of_the_mean_size": 10.0, "mean_absolute_difference_in_changes_between_members_as_percent_of_their_mean_size": 11.6}}}, {"quantity": "the binding energy of the lowest pair of the guest and a vacancy, positive where they attract, in eV", "methods_and_checks": ["Calculated in the DFT code at 0 K, at r²SCAN's structures, which began from a learned potential's search. The other methods are single points. In compounds, activation energies were on average 51% off the measured ones, and 9 of 10 were too high. That misses our mark for the values."], "members": [{"member": "Be", "r²SCAN": 0.36, "PBEsol": 0.36, "RPBE": 0.34, "optB86b-vdW": 0.37}, {"member": "Si", "r²SCAN": 0.21, "PBEsol": 0.21, "RPBE": 0.2, "optB86b-vdW": 0.2}, {"member": "Mn", "r²SCAN": 0.26, "PBEsol": 0.33, "RPBE": 0.28, "optB86b-vdW": 0.33}, {"member": "Fe", "note": "A host atom's hop limits the path, and atoms can take wrong sites well under its top. Cycles with two host atoms on wrong sites weren't tried, so the barrier is an upper bound. Its own record lists a doubt.", "r²SCAN": 1.44, "PBEsol": 1.68, "RPBE": 1.55, "optB86b-vdW": 1.61}, {"member": "Co", "r²SCAN": 1.01, "PBEsol": 0.93, "RPBE": 0.9, "optB86b-vdW": 0.88}, {"member": "Ni", "r²SCAN": 0.34, "PBEsol": 0.22, "RPBE": 0.26, "optB86b-vdW": 0.18}, {"member": "Cu", "r²SCAN": 0.3, "PBEsol": 0.35, "RPBE": 0.32, "optB86b-vdW": 0.35}, {"member": "Zn", "r²SCAN": 0.44, "PBEsol": 0.46, "RPBE": 0.43, "optB86b-vdW": 0.45}, {"member": "Ga", "r²SCAN": 0.4, "PBEsol": 0.4, "RPBE": 0.38, "optB86b-vdW": 0.39}, {"member": "Ge", "r²SCAN": 0.23, "PBEsol": 0.22, "RPBE": 0.21, "optB86b-vdW": 0.22}, {"member": "Ru", "note": "A host atom's hop limits the path, and atoms can take wrong sites well under its top. Cycles with two host atoms on wrong sites weren't tried, so the barrier is an upper bound. Its own record lists a doubt.", "r²SCAN": 1.27, "PBEsol": 1.3, "RPBE": 1.24, "optB86b-vdW": 1.35}, {"member": "Rh", "note": "A host atom's hop limits the path, and atoms can take wrong sites well under its top. Cycles with two host atoms on wrong sites weren't tried, so the barrier is an upper bound. Its own record lists a doubt.", "r²SCAN": 1.16, "PBEsol": 1.16, "RPBE": 1.11, "optB86b-vdW": 1.17}, {"member": "Pd", "note": "A host atom's hop limits the path, and atoms can take wrong sites well under its top. Cycles with two host atoms on wrong sites weren't tried, so the barrier is an upper bound. Its own record lists a doubt.", "r²SCAN": 0.72, "PBEsol": 0.76, "RPBE": 0.73, "optB86b-vdW": 0.77}, {"member": "Ag", "note": "A host atom's hop limits the path, and atoms can take wrong sites well under its top. Cycles with two host atoms on wrong sites weren't tried, so the barrier is an upper bound. Its own record lists a doubt.", "r²SCAN": 0.72, "PBEsol": 0.71, "RPBE": 0.7, "optB86b-vdW": 0.75}, {"member": "Cd", "note": "A host atom's hop limits the path, and atoms can take wrong sites well under its top. Cycles with two host atoms on wrong sites weren't tried, so the barrier is an upper bound. Its own record lists a doubt.", "r²SCAN": 0.67, "PBEsol": 0.59, "RPBE": 0.62, "optB86b-vdW": 0.65}, {"member": "In", "note": "A host atom's hop limits the path, and atoms can take wrong sites well under its top. Cycles with two host atoms on wrong sites weren't tried, so the barrier is an upper bound. Its own record lists a doubt.", "r²SCAN": 0.54, "PBEsol": 0.55, "RPBE": 0.52, "optB86b-vdW": 0.54}, {"member": "Sn", "note": "A host atom's hop limits the path, and atoms can take wrong sites well under its top. Cycles with two host atoms on wrong sites weren't tried, so the barrier is an upper bound. Its own record lists a doubt.", "r²SCAN": 0.45, "PBEsol": 0.39, "RPBE": 0.43, "optB86b-vdW": 0.4}, {"member": "Sb", "r²SCAN": 0.26, "PBEsol": 0.22, "RPBE": 0.25, "optB86b-vdW": 0.23}, {"member": "Os", "note": "A host atom's hop limits the path, and atoms can take wrong sites well under its top. Cycles with two host atoms on wrong sites weren't tried, so the barrier is an upper bound. Its own record lists a doubt.", "r²SCAN": 1.46, "PBEsol": 1.51, "RPBE": 1.43, "optB86b-vdW": 1.55}, {"member": "Ir", "note": "Its own record lists a doubt.", "r²SCAN": 1.44, "PBEsol": 1.43, "RPBE": 1.34, "optB86b-vdW": 1.42}, {"member": "Pt", "note": "A host atom's hop limits the path, and atoms can take wrong sites well under its top. Cycles with two host atoms on wrong sites weren't tried, so the barrier is an upper bound. Its own record lists a doubt.", "r²SCAN": 1.13, "PBEsol": 1.15, "RPBE": 1.09, "optB86b-vdW": 1.14}, {"member": "Au", "note": "A host atom's hop limits the path, and atoms can take wrong sites well under its top. Cycles with two host atoms on wrong sites weren't tried, so the barrier is an upper bound. Its own record lists a doubt.", "r²SCAN": 0.85, "PBEsol": 0.84, "RPBE": 0.8, "optB86b-vdW": 0.87}, {"member": "Bi", "r²SCAN": 0.36, "PBEsol": 0.33, "RPBE": 0.35, "optB86b-vdW": 0.33}], "agreement": {"margin": 0.05, "PBEsol against r²SCAN": {"on_each_member's_sign": {"agree": 23, "disagree": 0}, "on_each_pair's_order": {"agree": 217, "disagree": 1, "too_close_to_tell": 35}, "mean_difference": 0.00348, "mean_absolute_difference_as_percent_of_the_mean_size": 6.1, "mean_absolute_difference_in_changes_between_members_as_percent_of_their_mean_size": 14.1}, "RPBE against r²SCAN": {"on_each_member's_sign": {"agree": 23, "disagree": 0}, "on_each_pair's_order": {"agree": 224, "disagree": 0, "too_close_to_tell": 29}, "mean_difference": -0.0235, "mean_absolute_difference_as_percent_of_the_mean_size": 5.4, "mean_absolute_difference_in_changes_between_members_as_percent_of_their_mean_size": 9.3}, "optB86b-vdW against r²SCAN": {"on_each_member's_sign": {"agree": 23, "disagree": 0}, "on_each_pair's_order": {"agree": 217, "disagree": 1, "too_close_to_tell": 35}, "mean_difference": 0.00565, "mean_absolute_difference_as_percent_of_the_mean_size": 6.7, "mean_absolute_difference_in_changes_between_members_as_percent_of_their_mean_size": 14.9}}}]}